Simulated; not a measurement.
{"reaction": "VBr → V + Br", "what": "Loss of Br from vanadium monobromide as a radical, in the gas", "about": "Each species is calculated as one uncharged molecule in vacuum, in its lowest form found, whatever its form in a real solid, liquid or vapour. Molecules are chosen to fill series, and some have never been made.", "series": ["Loss of Br from MBr as a radical, in the gas", "Loss of X from VX as a radical, in the gas", "Loss of Br from VBrₙ as a radical, in the gas"], "method": {"program": "Our DFT code, in Gaussian basis sets, with all electrons and scalar relativity (X2C).", "structures": "Shapes, conformers and spins were searched with the learned potential OrbMol-v2. The lowest few of each spin were then relaxed in PBE0-D3(BJ), which also gave the harmonic vibrations. That used x2c-TZVPPall on C and H, and the energies' basis on other atoms.", "energies": "Single points on those structures, each with a search for lower electronic states, in x2c-TZVPPall (quadruple zeta from K on) with added diffuse functions, and with no counterpoise correction. Open shells are unrestricted, and so is a singlet where that lowers it. Each species has the spin that is lowest in ωB97M-V, which is the main method. ωB97M(2) is a double hybrid. Its second-order term can fail badly for a partly filled d shell, above all in the first row.", "CCSD(T)": "On restricted Hartree–Fock orbitals, in x2c-TZVPPall, plus MP2's change on going to x2c-QZVPPall with added diffuse functions. Hf to Hg instead have cc-pwCVTZ-PP and cc-pwCVQZ-PP, with core potentials. The valence is correlated, with any shells just under it, and the rest is frozen. It isn't extrapolated to a complete basis.", "ωB97M-V in PySCF": "A repeat in a second code, PySCF, on the same structures, in def2-TZVPPD, which has core potentials beyond Kr and otherwise no relativity.", "thermal_terms": "An ideal gas at 1 bar, of rigid rotors with PBE0-D3(BJ)'s unscaled harmonic vibrations. The entropy of modes under about 100 cm⁻¹ is damped by Grimme's formula. Only one conformer counts, so entropies and free energies of floppy molecules are rough. All the methods share these terms, and the spin–orbit shift.", "charges_and_bond_orders": "Intrinsic charges and spin populations come from our DFT code's own form of intrinsic atomic orbitals, and bond orders are Wiberg–Mayer indices in similar orbitals.", "spin_orbit_coupling": "Only degenerate radicals' first-order lowering is counted, from their PBE0 orbitals, or for a free atom from our DFT code's built-in PBE atom."}, "check_against_measurements": "On 30 measured transition metals' bond enthalpies (nearly all to F, Cl or methyl, and none of them to Zr or Hf), ωB97M-V is off by a mean of 18 kJ/mol (4.8%), and passes the marks that were set beforehand. Its changes between like molecules are 23% off, and 47 of the 49 clear ones have the right sign. The other methods' mean errors are PBE0-D3(BJ) 3.7%, r²SCAN-D4 6.2%, ωB97M(2) 5.3%, CCSD(T) 3.8% on 25. CCSD(T)'s leaves out 1 case with a free Cu atom or opposed spins, withheld by a rule made after this check showed that such values can be far off.", "check_of_the_search": "Of 139 random reactions that were searched again, with 2.5 times the effort and other random starts, 0 of 263 species and 2 of 32 saddles came out over 4 kJ/mol lower. The largest fall in a barrier was 41 kJ/mol (13%). The reaction enthalpies moved by a mean of 0.1 kJ/mol (0.04%). That leaves out 1 whose repeat hadn't ended.", "doubts": ["Some of these results are doubtful; see the notes after them."], "products_less_reactants": {"enthalpy_at_298_K_kJ_per_mol": {"ωB97M-V": 350.8, "PBE0-D3(BJ)": 398.2, "r²SCAN-D4": 421.3, "ωB97M(2)": 357.0, "CCSD(T)": 345.4, "ωB97M-V in PySCF": 363.1}, "agreement": "The 6 values agree on its sign. They span 76 kJ/mol, or 22% of ωB97M-V's.", "its_parts_kJ_per_mol": {"ωB97M-V electronic energy": 367.1, "spin–orbit shift": -17.6, "PBE0-D3(BJ) zero-point energy": -1.8, "heating to 298 K": 3.1}, "PBE0-D3(BJ)_entropy_at_298_K_J_per_mol_K": 91, "ωB97M-V_Gibbs_energy_at_1_bar_kJ_per_mol": {"298 K": 324, "500 K": 305, "700 K": 285}, "D3(BJ)_dispersion's_part_of_PBE0's_value_kJ_per_mol": 4.0}, "the_broken_bond_in_PBE0-D3(BJ)": {"ligand": "Br", "distances_Å": {"V–Br": 2.371}, "bond_order": 0.76, "relaxed_force_constant_N_per_m": 171, "ligand's_intrinsic_charge_e": -0.59, "ligand's_Bader_charge_e": -0.68, "electronic_energy_to_part_the_unrelaxed_fragments_kJ_per_mol": 413, "their_relaxation_afterwards_kJ_per_mol": {"the rest": 0, "the ligand": 0}}, "ceilings_on_the_rate": {"method": "A rough ceiling, as no path was searched: the equilibrium constant, times the rate at which the two products would rejoin if every collision of hard spheres 5 Å across did so, and at most kT/h. A barrier to rejoining, a change of spin or the need to line up makes the real rate lower, perhaps by powers of ten. It's the forward rate alone, in the high-pressure limit, so a small molecule at a reactor's pressure can be far slower, and a surface far faster. The rates aren't checked against measurements, and an error of 10 kJ/mol changes one 8-fold at 300 °C. The methods share their entropies, whose error can be tenfold too, and isn't in the spread.", "200 °C": {"log10_of_the_rate_per_s": {"ωB97M-V": -24.1, "PBE0-D3(BJ)": -29.3, "r²SCAN-D4": -31.9, "ωB97M(2)": -24.8, "CCSD(T)": -23.5}, "spread_across_methods_in_powers_of_ten": 8.4, "in_ωB97M-V": {"set_by": "the products' parting", "ΔH_kJ_per_mol": 352, "log10_of_the_prefactor_of_exp(−ΔH/RT)_per_s": 14.8}}, "300 °C": {"log10_of_the_rate_per_s": {"ωB97M-V": -17.3, "PBE0-D3(BJ)": -21.7, "r²SCAN-D4": -23.8, "ωB97M(2)": -17.9, "CCSD(T)": -16.8}, "spread_across_methods_in_powers_of_ten": 6.9, "in_ωB97M-V": {"set_by": "the products' parting", "ΔH_kJ_per_mol": 353, "log10_of_the_prefactor_of_exp(−ΔH/RT)_per_s": 14.8}}, "400 °C": {"log10_of_the_rate_per_s": {"ωB97M-V": -12.6, "PBE0-D3(BJ)": -16.3, "r²SCAN-D4": -18.1, "ωB97M(2)": -13.1, "CCSD(T)": -12.2}, "spread_across_methods_in_powers_of_ten": 5.9, "in_ωB97M-V": {"set_by": "the products' parting", "ΔH_kJ_per_mol": 353, "log10_of_the_prefactor_of_exp(−ΔH/RT)_per_s": 14.8}}}, "species": [{"species": "VBr", "name": "vanadium monobromide", "formula": "BrV", "spin": "quintet", "⟨S²⟩_in_ωB97M-V": 6.008, "spins_tried": ["singlet", "triplet", "quintet"], "electronic_energies_of_other_low_spins_over_this_one_kJ_per_mol": {"broken-symmetry triplet (a mixture of spins, with ⟨S²⟩ = 2.87 in ωB97M-V)": {"ωB97M-V": 55.3, "PBE0-D3(BJ)": 80.5, "r²SCAN-D4": 83.5, "ωB97M(2)": 58.8}}, "starts_relaxed": {"by the learned potential": 22, "by DFT, until clearly higher": 3}, "in_PBE0-D3(BJ)": {"bonds_to_the_centre": [{"ligand": "Br", "count": 1, "distances_Å": {"V–Br": 2.371}, "bond_order": 0.76, "relaxed_force_constant_N_per_m": 171, "ligand's_intrinsic_charge_e": -0.59}], "centre's_charge_e": {"intrinsic": 0.59, "Bader": 0.68}, "centre's_intrinsic_spin_population": 4.0, "dipole_moment_D": 4.63, "highest_filled_level_eV": -5.65, "orbital_gap_eV": 3.22, "zero_point_energy_kJ_per_mol": 1.8, "entropy_at_298_K_J_per_mol_K": 266, "strongest_harmonic_infrared_bands_[cm⁻¹,km/mol]": [[305, 29]], "atoms_Å": "V 0.000 0.000 0.000; Br -0.058 0.834 2.219"}}, {"species": "V", "name": "vanadium atom", "formula": "V", "spin": "quartet", "⟨S²⟩_in_ωB97M-V": 3.753, "spins_tried": ["doublet", "quartet", "sextet"], "electronic_energies_of_other_low_spins_over_this_one_kJ_per_mol": {"sextet": {"ωB97M-V": 9.8, "PBE0-D3(BJ)": -41.3, "r²SCAN-D4": -51.1, "ωB97M(2)": 23.9}}, "in_PBE0-D3(BJ)": {"centre's_intrinsic_spin_population": 3.0, "dipole_moment_D": 0.0, "highest_filled_level_eV": -4.8, "orbital_gap_eV": 1.95, "zero_point_energy_kJ_per_mol": 0.0, "entropy_at_298_K_J_per_mol_K": 182, "atoms_Å": "V 0.000 0.000 0.000"}}, {"species": "Br", "name": "bromine atom", "formula": "Br", "smiles": "[Br]", "spin": "doublet", "⟨S²⟩_in_ωB97M-V": 0.752}], "notes_on_the_results": {"doubts": ["The methods disagree on the spin of V: the sextet is lower in PBE0-D3(BJ) and r²SCAN-D4. Every value is for the quartet.", "CCSD(T) is unsure for VBr, whose T1 diagnostic is 0.050."]}, "run_times": ["search over shapes, conformers and spins, with the learned potential OrbMol-v2 (2 atoms): 13 s on 4 vCPUs (AMD EPYC).", "PBE0-D3(BJ) relaxations and vibrations, in our DFT code, 3 runs (1 to 2 atoms): 7 to 244 s each on 4 vCPUs (AMD EPYC, Intel Xeon).", "single points in four functionals, with PBE0's charges and bond orders, in our DFT code, 5 runs (1 to 2 atoms): 12 to 212 s each on 4 vCPUs (AMD EPYC, Intel Xeon).", "CCSD(T) in a triple-zeta basis, and MP2 in a quadruple-zeta one, in our DFT code, 3 runs (1 to 2 atoms): 4 to 109 s each on 4 vCPUs (AMD EPYC).", "PBE0-D3(BJ) single points of the two unrelaxed fragments, in our DFT code (1 atoms): 17 s on 4 vCPUs (AMD EPYC)."]}